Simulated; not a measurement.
{"formula": "Na2GaAs2", "space_group": "C2/m", "property": "orbital make-up of the electronic states", "method": {"name": "r²SCAN, with Löwdin's projections of the states", "program": "our DFT code", "known_error": "In our tests on 61 crystals, our DFT code and VASP agreed within 0.05 eV on a centre and 1 point on a share nine times in ten, but another choice of orbitals often changes a share by 10 to 60% of itself, and typically moves a centre by 0.1 eV, or by 0.3 for an early metal's d and 0.7 for a metal's p."}, "notes": ["Our DFT code projects the states on free atoms' orbitals, made orthogonal by Löwdin's method, and our own script averages over energy, so counts and shares are approximate.", "A shell's centre is the mean energy of the middle 80% of its filled states, over all its element's atoms, and its marks are the means around their 10% and 90% points. Its count includes its share of the bonds, so a formally empty shell has one too.", "Energies are from the Fermi level, and states are counted down to −17 eV. A shell may have gaps between its marks, so its centre is a mean and needn't be a level. Weight in a distant band can pull a mark far out, and the centre too.", "Densities of states are of both spins, and are converged to about 5%, except beside narrow peaks and in dips. Those at the Fermi level are averaged over about 0.1 eV, so beside a steep edge they take in its tail.", "The rest of the states lies in shells that aren't named, such as most elements' outer s, or in no orbital, as between the atoms. Most metals' empty p shells aren't projected on, so their neighbours' counts and shares take in part of that weight."], "caution": "The crystal's structure or ground state is in some doubt; see the notes after the results.", "structure": {"cell": {"a": 12.787, "b": 4.22, "c": 9.972, "beta": 120.21}, "sites": [["Na", "4i", 0.0248, 0, 0.1768], ["Na", "4i", 0.1527, 0, 0.586], ["Ga", "4i", 0.304, 0, 0.1442], ["As", "4i", 0.3279, 0, 0.9079], ["As", "4i", 0.488, 0, 0.6181]], "relaxed_in": "r²SCAN", "starting_structure": "a calculated one from the Alexandria database"}, "values": {"filled_shells": {"Ga 4s": {"electrons_per_atom": 1.1, "centre_eV": -7.26, "lower_mark_eV": -12.4, "upper_mark_eV": -3.9}, "Ga 4p": {"electrons_per_atom": 1.9, "centre_eV": null, "lower_mark_eV": null, "upper_mark_eV": -1.9}, "As 4s": {"electrons_per_atom": 1.6, "centre_eV": -10.93, "lower_mark_eV": -12.6, "upper_mark_eV": -6.1}, "As 4p": {"electrons_per_atom": 4.0, "centre_eV": -2.93, "lower_mark_eV": -5.9, "upper_mark_eV": -1.2}}, "states_at_the_fermi_level_per_eV_per_atom": 0.16, "mean_states_per_eV_per_atom_in_ranges_from_the_fermi_level": {"−1.5 to 0 eV": 0.21, "−0.3 to 0 eV": 0.15, "0 to 0.3 eV": 0.12, "0 to 1.5 eV": 0.25}, "shares_at_the_fermi_level_percent": {"As 4p": 66, "Ga 4s": 12, "Ga 4p": 11, "As 4s": 4, "the rest": 6}, "states_at_the_fermi_level_per_eV_per_atom_of_its_element": {"Ga 4s": 0.097, "Ga 4p": 0.093, "As 4s": 0.017, "As 4p": 0.27}}, "ground_state": {"method": "r²SCAN", "program": "our DFT code", "energy_above_hull_meV_per_atom": 77, "magnetic_order": "none"}, "notes_on_the_results": {"notes": ["Part of Ga 4p lies far down, among the s bands, which pull its lower mark down to −11.7 eV, and can pull its centre too, which comes out at −5.23 eV, so neither is given as a value.", "Within 1.5 eV of the Fermi level the density of states, per eV and atom and averaged over about 0.1 eV, is highest (0.49) at the upper end of that range. Within 1.5 eV of the Fermi level it is lowest (0.074) at −0.50 eV.", "The remaining notes are on the crystal's structure and ground state.", "The ground state's bands, in r²SCAN, touch or overlap only slightly, and that functional can close a real gap."]}, "run_times": {"this_property": ["Our DFT code, r²SCAN single point with density of states (10 atoms, 9×9×9 k-mesh, 17×17×17 k-mesh for the density of states): 2.1 min on 16 vCPUs (Intel Xeon)."]}}